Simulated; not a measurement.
{"material": "amorphous Al₅₆Hf₄₄ oxide", "family": "amorphous high-κ oxides", "design": {"base": "Al", "second": "Hf", "second_percent": 44, "third": null, "third_percent": 0, "fourth": null, "fourth_percent": 0, "nitrogen": 0}, "nominal_atomic_percent": {"Al": 20.59, "Hf": 16.18, "O": 63.24}, "method": "The learned potential PET-MAD-S 1.6 cooled 6 melts of about 99 atoms (starting temperature 3900 to 4400 K) at 86 to 97 K/ps, with its pressure corrected to DFT's, to 45% of their starting temperature, and then to 300 K in a few ps. r²SCAN+rVV10 then relaxed each glass's atoms and volume at 0 K. Springs kept the hot anions from pairing. So fast a quench leaves more disorder than a real glass has, and the composition may really crystallise or unmix. VASP then calculated the cells in r²SCAN+rVV10 at one k-point, without spin. A cell counts as relaxed if no force is over 0.15 eV/Å. A learned potential proposes how the ions follow a strain or a field, and directions in which it slides are pinned. That can leave one cell's modulus a fifth too high. The moduli are Voigt's averages, an upper bound. Neighbours are counted within 1.32 times the cation's usual distance to its three nearest anions, and their means are over the cations. The mean bond length averages each kind of bond's median. The formation energy is from the elements' crystals and molecules, whose runs had their own cutoff and k-meshes, with no correction. The electrons' responses are plain r²SCAN's. The spectrum is of independent electrons on a finer mesh, with the empty bands raised by HSE06's shift. Tauc's line is fitted where α is 30,000 to 200,000 per cm, and no gap is given where it ends well below the cells' lowest transitions. The index is at 633 nm, from ε∞ in a finite field, with that spectrum's dispersion.", "check_against_measurements": {"summary": "Against measurements on dense films and bulk glasses of oxides and oxynitrides, this method's mean error, and its root-mean-square error in a change, were: density 1% low and 5% (45 cases); Young's modulus 18% low and 21% (29 cases); index 1% high and 3% (34 cases); dielectric constant κ 3% low and 37% (76 cases); Tauc gap 13% low and 23% (31 cases, and 1 with no value). Over amorphous materials of all sorts, they were 1% high and 2% for 50 bond lengths, and 1% high and 13% for 53 coordination numbers. No formation energy or thermal conductivity was compared.", "properties": {"density": {"bar": "met", "least_change_taken_as_resolved": "12%"}, "Young's modulus": {"bar": "missed, with an error in a change of 21% (23% among films), against a bar of 11% and 64% for predicting no change", "least_change_taken_as_resolved": "26%"}, "refractive index": {"bar": "missed, with an error in a change of 4.1% among films, against a bar of 3.5% and 19% for predicting no change", "least_change_taken_as_resolved": "7%"}, "dielectric constant κ": {"bar": "missed, with an error in a change of 37% (45% among films), against a bar of 15% and 90% for predicting no change", "least_change_taken_as_resolved": "57%"}, "Tauc gap": {"bar": "missed, with an error in a change of 23%, against a bar of 9% and 39% for predicting no change", "least_change_taken_as_resolved": "26%"}, "mean bond length": {"bar": "missed, with an error in a change of 2.7% among films, against a bar of 2% and 22% for predicting no change", "least_change_taken_as_resolved": "4%"}, "mean coordination number": {"bar": "missed, with an error in a change of 13% (15% among films), against a bar of 10% and 69% for predicting no change", "least_change_taken_as_resolved": "17%"}}}, "density_g_per_cm3": {"mean": 6.505, "standard_error": 0.049, "cells": 6}, "youngs_modulus_gpa": {"mean": 153.985, "standard_error": 7.069, "cells": 6}, "refractive_index": {"mean": 1.896, "standard_error": 0.009, "cells": 4}, "static_dielectric_constant": {"mean": 14.472, "standard_error": 0.632, "cells": 4}, "tauc_gap_ev": {"mean": 5.816, "standard_error": 0.027, "cells": 4}, "mean_coordination": {"mean": 5.44, "standard_error": 0.051, "cells": 6}, "mean_bond_length_angstrom": {"mean": 1.964, "standard_error": 0.004, "cells": 6}, "formation_energy_ev_per_atom": {"mean": -3.468, "standard_error": 0.005, "cells": 6}, "reuss_lower_bound_on_youngs_modulus_gpa": 135.219, "neighbours": {"Al": {"O": {"number": 4.623, "median_distance_angstrom": 1.805}}, "Hf": {"O": {"number": 6.479, "median_distance_angstrom": 2.109}}, "O": {"Al": {"number": 1.504, "median_distance_angstrom": 1.805}, "Hf": {"number": 1.659, "median_distance_angstrom": 2.109}}}, "spectrum": {"note": "Near and below the gap it includes the defect states that so fast a quench leaves.", "photon_energy_ev": [4.8, 5.3, 5.8, 6.3, 6.8, 7.3, 7.8, 8.3, 8.8], "epsilon_2": [0.0, 0.0, 0.026, 0.247, 0.839, 1.849, 2.735, 3.38, 3.645]}, "notes_on_the_results": {"remarks": ["HSE06's highest filled and lowest empty levels at Γ, which may be a defect's, lie 5.43, 5.71, 5.62, 5.69 eV apart in the cells. It puts the six levels on each side of the gap 1.15 eV further apart, on average, than r²SCAN does.", "Tauc's line is fitted to the cells' mean r²SCAN spectrum of independent electrons, raised by that much, where α is 30,000 to 200,000 cm⁻¹. α first reaches 10,000 cm⁻¹ at 6.05 eV and 100,000 cm⁻¹ at 6.75 eV.", "The cells' own indices are 1.886, 1.919, 1.881, 1.898, and those cells' mean density is 6.523 g/cm³."]}, "run_times": ["melt and quench on the learned potential PET-MAD-S 1.6 (with VASP's single points, to correct its pressure), 6 runs (98 to 103 atoms): 5,562 to 8,067 s each on 4 vCPUs (AMD EPYC).", "r²SCAN+rVV10 relaxation in VASP, 6 runs (98 to 103 atoms): 203 to 1,130 s each on 16 vCPUs (AMD EPYC, Intel Xeon).", "r²SCAN response to a field in VASP, 4 runs (98 to 103 atoms): 561 to 1,327 s each on 16 vCPUs (AMD EPYC, Intel Xeon).", "r²SCAN+rVV10 force constants in VASP, 4 runs (98 to 103 atoms): 543 to 728 s each on 16 vCPUs (AMD EPYC, Intel Xeon).", "r²SCAN+rVV10 elastic constants in VASP, 6 runs (98 to 103 atoms): 712 to 1,428 s each on 16 vCPUs (AMD EPYC, Intel Xeon).", "HSE06 levels in VASP, 4 runs (98 to 103 atoms): 159 to 242 s each on 16 vCPUs (AMD EPYC).", "r²SCAN optical spectrum in VASP, 4 runs (98 to 103 atoms): 405 to 629 s each on 16 vCPUs (AMD EPYC, Intel Xeon)."]}